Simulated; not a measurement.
{"formula": "LaAu4Ge2", "space_group": "P4_2/mnm", "property": "Mössbauer parameters", "of": {"nucleus": "197Au"}, "method": {"name": "r²SCAN", "program": "dft", "known_error": "Those of linear gold(I) were 11 to 38% too small, and those of square-planar gold(III) up to 1.9 mm/s off, most of all where the measured one is near zero."}, "notes": ["Spin–orbit coupling is left out, which can move the gradients at and beside Au. In our tests it moved some heavy elements' by next to nothing, and Bi's in Bi₂Se₃ by over half.", "Where the asymmetry is near 1, the signs and Vzz's axis say little."], "caution": "The crystal's structure or ground state is in some doubt; see the notes after the results.", "values": {"sites": {"Au": {"isomer_shift_mm_per_s": null, "quadrupole_splitting_mm_per_s": 0.44, "Vzz_1e21_V_per_m2": 3.65, "asymmetry": 0.95, "Vzz_axis": "at right angles to c"}}}, "structure": {"cell": {"a": 8.121, "c": 4.245}, "sites": [["La", "2a", 0, 0, 0], ["Au", "8i", 0.1746, 0.5737, 0], ["Ge", "4f", 0.2755, 0.2755, 0]], "relaxed_in": "r²SCAN", "starting_structure": "a calculated one from the Alexandria database"}, "ground_state": {"method": "r²SCAN", "program": "dft", "energy_above_hull_meV_per_atom": 61, "magnetic_order": "none"}, "notes_on_the_results": {"notes": ["The parameters are for atoms at rest. Velocities are for the γ ray of 77.3 keV. The splitting has the sign of eQVzz, for the ground level's tabulated quadrupole moment Q of +547 mb (Stone, IAEA, INDC(NDS)-0833, 2021).", "At Au the isomer shift comes out as +1.02 mm/s.", "At Au, a coarser mesh of k-points changes the quadrupole splitting by 0.02 mm/s.", "By Löwdin's projections in the DFT code, Au's d orbitals hold 9.66 electrons, and dxy + dx²−y² − (dxz + dyz)/2 − dz² is −0.05, with z along the axis of Vzz. These counts move charge from anions to cations, so they compare only between sites with like neighbours, and to about 0.03 electron. A positive imbalance makes Vzz more positive, but uneven p orbitals, which aren't counted, often outweigh it.", "The isomer shift is against a source in Pt, from the density at the nucleus by a straight line that is fitted to the measured shifts of 12 sites. It misses those by nearly a fifth of their range, so the shift isn't given as a value.", "The remaining notes are on the crystal's structure and ground state.", "Another structure of this formula, one from Alexandria in space group Cmmm, lies 47 meV per atom below the crystal."]}, "run_times": {"this_property": ["r²SCAN single point with electric field gradients (14 atoms, 640 k-points): 1.9 min on 4 vCPUs (Intel Xeon).", "r²SCAN single point with electric field gradients on a coarser k-mesh as a check (14 atoms, 288 k-points): 69 s on 4 vCPUs (Intel Xeon).", "r²SCAN single point (14 atoms, 288 k-points): 48 s on 4 vCPUs (Intel Xeon).", "Together these used 15 vCPU-minutes."]}}